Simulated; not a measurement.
{"formula": "Dy3Si2O6Cl5", "space_group": "C2/m", "property": "elastic stiffness", "method": {"name": "r²SCAN, from the stresses under strains of about 1% with the atoms relaxed, at 0 K", "program": "our DFT code", "known_error": "In our tests of r²SCAN on semiconductors and insulators without moments, the bulk modulus was typically 6% from the measured one (167 crystals), and the shear modulus 4%, mostly too high (57)."}, "notes": ["The constants are the independent ones, in Voigt's notation, with x along a and y in the plane of a and b.", "The first three moduli are a polycrystal's, as Hill's means of Reuss's and Voigt's bounds, and they give the sound speeds and the Debye temperature. The hydrostatic bulk modulus is a single crystal's, in the limit of zero pressure. The minimum conductivity is Cahill's estimate of what vibrations alone would carry in the same solid fully disordered, at high temperature, and isn't the crystal's.", "An elastically stable crystal can still have unstable vibrations.", "With 4f held in the core, any softening from those electrons' order or their response to a strain is left out. In our tests on 19 such crystals of trivalent lanthanides, eight of them elements, the bulk modulus was typically 4% from the measured one.", "The remaining notes are on the crystal's structure and ground state.", "Dy is calculated as trivalent, with its 4f electrons held in the core, so their moment and levels are left out. Its PAW file is pslibrary's, regenerated with an added f projector that was set by agreement with VASP.", "The gap in r²SCAN is usually too narrow, but the 4f levels that are left out, above all Pr's and Tb's, can really lie inside a wide gap, and make the real one narrower still."], "structure": {"cell": {"a": 10.559, "b": 10.37, "c": 11.607, "beta": 103.25}, "sites": [["Dy", "4e", 0.25, 0.25, 0], ["Dy", "8j", 0.167, 0.2487, 0.6696], ["Si", "8j", 0.0364, 0.1455, 0.1446], ["O", "4g", 0, 0.1409, 0], ["O", "4i", 0.0483, 0, 0.1955], ["O", "8j", 0.0876, 0.2197, 0.8281], ["O", "8j", 0.1747, 0.2185, 0.1718], ["Cl", "4i", 0.2209, 0, 0.6651], ["Cl", "4i", 0.3126, 0, 0.0028], ["Cl", "4i", 0.3767, 0, 0.3578], ["Cl", "8j", 0.1054, 0.2207, 0.4201]], "relaxed_in": "r²SCAN", "starting_structure": "a calculated one from the Materials Project"}, "values": {"bulk_modulus_GPa": 61.0, "shear_modulus_GPa": 30.6, "young_modulus_GPa": 78.7, "poisson_ratio": 0.29, "elastically_stable": true, "elastic_constants_GPa": {"C11": 144, "C12": 25.1, "C13": 55.4, "C22": 111, "C23": 12.2, "C33": 124, "C44": 18.0, "C55": 41.9, "C66": 16.3, "C15": -1.1, "C25": -2.3, "C35": 0.8, "C46": 1.3}, "density_g_per_cm3": 4.39, "hydrostatic_bulk_modulus_GPa": 59.4, "bulk_modulus_bounds_GPa": [59.4, 62.6], "shear_modulus_bounds_GPa": [26.9, 34.3], "universal_anisotropy_index": 1.4, "bulk_over_shear_modulus": 1.99, "young_moduli_along_x_y_z_GPa": [115, 106, 103], "linear_compressibilities_along_x_y_z_per_TPa": [3.4, 7.64, 5.78], "longitudinal_sound_speed_km_per_s": 4.82, "transverse_sound_speed_km_per_s": 2.64, "mean_sound_speed_km_per_s": 2.94, "debye_temperature_K": 327, "minimum_lattice_thermal_conductivity_W_per_m_K": 0.78}, "ground_state": {"method": "r²SCAN", "program": "our DFT code", "energy_above_hull_meV_per_atom": 0, "magnetic_order_without_4f_moments": "none"}, "run_times": {"this_property": ["Our DFT code, r²SCAN relaxation in a fixed cell for the elastic constants, 9 runs (32 atoms, 36 k-points): from 20 s (3 steps) to 66 s (7 steps) on 16 vCPUs, summing to 5.8 min."]}}